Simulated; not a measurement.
{"formula": "AgB3O5", "space_group": "Pna2_1", "property": "electronic permittivity and Born charges", "method": {"name": "HSE06 perturbation theory, with the ions held, on the structure from r²SCAN", "program": "dft", "known_error": "In our tests of HSE06 on 19 crystals without moments, the electronic permittivity was typically 2% from the measured one, and at worst 35% too low."}, "notes": ["The indices and the reflectance, at normal incidence, hold well below the gap and above the vibrations, and the polarisability is by Clausius and Mossotti's relation. A single permittivity is a mean over directions, and the single index and the reflectance follow from the mean electronic permittivity. The principal indices are listed lowest first, and the birefringence is their spread.", "Tensors have x along a and y in the plane of a and b, and a Born tensor is that of the atom at its site's listed position, with a row for each direction of the field. An element's sites are numbered in the structure's order.", "The structure's stability wasn't tested in HSE06.", "The remaining notes are on the crystal's structure and ground state.", "r²SCAN puts Cu's and Ag's filled d levels too high, so such a compound's gap is typically 0.8 to 1.5 eV too narrow, and can close."], "structure": {"cell": {"a": 10.349, "b": 8.317, "c": 3.874}, "sites": [["Ag", "4a", 0.0776, 0.0877, 0], ["B", "4a", 0.028, 0.3981, 0.4226], ["B", "4a", 0.1636, 0.7447, 0.1554], ["B", "4a", 0.1861, 0.4584, 0.9647], ["O", "4a", 0.035, 0.7448, 0.0617], ["O", "4a", 0.0727, 0.5072, 0.7214], ["O", "4a", 0.1324, 0.3518, 0.2137], ["O", "4a", 0.2058, 0.8882, 0.2849], ["O", "4a", 0.2352, 0.6095, 0.1166]], "relaxed_in": "r²SCAN", "starting_structure": "a calculated one from the Materials Project"}, "values": {"electronic_permittivity": 3.12, "refractive_index": 1.77, "principal_refractive_indices": [1.727, 1.777, 1.795], "birefringence": 0.068, "reflectance_below_the_gap": 0.077, "electronic_polarisability_Å3_per_formula_unit": 8.24, "electronic_permittivity_tensor": [[3.16, 0, 0], [0, 3.22, 0], [0, 0, 2.98]], "born_charges_e": [{"site": "Ag", "mean": 1.39, "tensor": [[1.41, -0.19, 0.04], [-0.09, 1.52, -0.11], [0.02, -0.05, 1.24]]}, {"site": "B1", "mean": 2.49, "tensor": [[2.33, 0.16, -0.06], [0.07, 2.49, -0.03], [-0.15, 0.16, 2.65]]}, {"site": "B2", "mean": 2.24, "tensor": [[2.58, -0.05, 0.33], [-0.15, 2.95, 0.54], [0.33, 0.53, 1.19]]}, {"site": "B3", "mean": 2.64, "tensor": [[2.87, -0.06, -0.3], [-0.03, 2.59, 0.08], [-0.17, 0.03, 2.45]]}, {"site": "O1", "mean": -1.72, "tensor": [[-2.04, -0.24, -0.44], [-0.28, -1.85, -0.37], [-0.38, -0.3, -1.26]]}, {"site": "O2", "mean": -1.82, "tensor": [[-1.82, 0.16, -0.3], [0.27, -1.56, -0.49], [-0.27, -0.45, -2.07]]}, {"site": "O3", "mean": -1.74, "tensor": [[-1.75, -0.13, 0.57], [-0.1, -1.65, 0.12], [0.64, 0.09, -1.83]]}, {"site": "O4", "mean": -1.76, "tensor": [[-1.94, -0.51, -0.58], [-0.52, -2.08, -0.52], [-0.54, -0.51, -1.27]]}, {"site": "O5", "mean": -1.72, "tensor": [[-1.64, 0.19, -0.16], [0.25, -2.41, -0.41], [-0.18, -0.4, -1.11]]}]}, "ground_state": {"method": "r²SCAN", "program": "dft", "energy_above_hull_meV_per_atom": 7, "magnetic_order": "none"}, "notes_on_the_results": {"notes": ["The remaining notes are on the crystal's structure and ground state.", "The crystal lies 7 meV per atom above another structure of this formula, one built by analogy with a form of LiB₃O₅, in space group Pna2_1 too but 11% larger in volume."]}, "run_times": {"this_property": ["HSE06 single point (36 atoms, 16 k-points): 34 s on 16 vCPUs (AMD EPYC).", "HSE06 DFPT permittivity and Born charges with their ground state (36 atoms, 16 k-points, further k-points of its own for the field's response): 2.6 min on 16 vCPUs (AMD EPYC).", "Together these used 50 vCPU-minutes."]}}